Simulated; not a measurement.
{"formula": "CuN3", "space_group": "I4_1/amd", "property": "the band gap as a Kohn–Sham gap plus an explicit derivative discontinuity", "method": {"name": "the GLLB-SC potential, starting from the crystal as relaxed in r²SCAN", "program": "GPAW 26.7.0", "run_in": "GLLB-SC", "in_general": "Kuisma and colleagues' potential (2010) models exact exchange, and jumps when an electron is added. It runs self-consistently on the ground state's structure, in any antiferromagnetic order, without spin–orbit coupling. Against measured gaps (Tran and Blaha's list, 2017), at measured cells, ours err by 0.35 eV without bias for 29 common s–p semiconductors. They average 0.8 eV too high for 19 wide-gap insulators, and 0.9 too low for four copper(I) compounds. GPAW gives the levels and the discontinuity, and our own scripts find the band edges. Any check in JDFTx uses pseudopotentials from an atomic solver of our own, since it can't read GPAW's files."}, "values": {"band_gap_in_GLLB-SC_in_eV": 2.8, "excess_of_the_least_direct_gap_over_the_band_gap_in_GLLB-SC_in_eV": 0}, "structure": {"origin_choice": 2, "cell": {"a": 8.355, "c": 5.779}, "sites": [["Cu", "8c", 0, 0, 0], ["N", "8d", 0, 0, 0.5], ["N", "16h", 0, 0.0562, 0.6864]], "relaxed_in": "r²SCAN", "starting_structure": "a measured one from the Crystallography Open Database"}, "notes_on_the_results": {"notes": ["Band gap in GLLB-SC, by GPAW, on the structure that r²SCAN gave: 2.80 eV, direct, at Γ.", "The Kohn–Sham levels lie 2.01 eV apart, and the derivative discontinuity raises the empty ones by 0.79 eV.", "Band gap in r²SCAN itself, by our DFT code in the ground state: 1.38 eV, direct, at Γ."]}, "run_times": {"this_calculation": ["GPAW, GLLB-SC ground state and band-edge search (16 atoms, 45 k-points): 1.8 min on 16 vCPUs (AMD EPYC)."]}}